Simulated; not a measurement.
{"formula": "IrPd3In4", "space_group": "P4/mmm", "property": "orbital make-up of the electronic states", "method": {"name": "r²SCAN, with Löwdin's projections of the states", "program": "our DFT code", "known_error": "In our tests on 61 crystals, our DFT code and VASP agreed within 0.05 eV on a centre and 1 point on a share nine times in ten, but another choice of orbitals often changes a share by 10 to 60% of itself, and typically moves a centre by 0.1 eV, or by 0.3 for an early metal's d and 0.7 for a metal's p."}, "notes": ["Our DFT code projects the states on free atoms' orbitals, made orthogonal by Löwdin's method, and our own script averages over energy, so counts and shares are approximate.", "A shell's centre is the mean energy of the middle 80% of its filled states, over all its element's atoms, and its marks are the means around their 10% and 90% points. Its count includes its share of the bonds, so a formally empty shell has one too.", "Energies are from the Fermi level, and states are counted down to −12 eV, or −17 for In 5s and In 5p. A shell may have gaps between its marks, so its centre is a mean and needn't be a level. Weight in a distant band can pull a mark far out, and the centre too.", "Densities of states are of both spins, and are converged to about 5%, except beside narrow peaks and in dips. Those at the Fermi level are averaged over about 0.1 eV, so beside a steep edge they take in its tail.", "The rest of the states lies in shells that aren't named, such as most elements' outer s, or in no orbital, as between the atoms. Most metals' empty p shells aren't projected on, so their neighbours' counts and shares take in part of that weight.", "These states are calculated without spin–orbit coupling, which would split In 5p and Ir 5d."], "values": {"filled_shells": {"Ir 5d": {"electrons_per_atom": 8.2, "centre_eV": -2.8, "lower_mark_eV": -5.0, "upper_mark_eV": -1.4}, "Pd 4d": {"electrons_per_atom": 9.4, "centre_eV": -3.4, "lower_mark_eV": -5.0, "upper_mark_eV": -2.0}, "In 5s": {"electrons_per_atom": 1.0, "centre_eV": -7.03, "lower_mark_eV": -9.4, "upper_mark_eV": -3.1}, "In 5p": {"electrons_per_atom": 2.1, "centre_eV": -4.2, "lower_mark_eV": -8.0, "upper_mark_eV": -0.8}}, "states_at_the_fermi_level_per_eV_per_atom": 0.28, "mean_states_per_eV_per_atom_in_ranges_from_the_fermi_level": {"−1.5 to 0 eV": 0.37, "−0.3 to 0 eV": 0.3, "0 to 0.3 eV": 0.29, "0 to 1.5 eV": 0.31}, "shares_at_the_fermi_level_percent": {"In 5p": 40, "Pd 4d": 24, "Ir 5d": 16, "In 5s": 10, "the rest": 9}, "states_at_the_fermi_level_per_eV_per_atom_of_its_element": {"Ir 5d": 0.36, "Pd 4d": 0.18, "In 5s": 0.057, "In 5p": 0.23}}, "structure": {"cell": {"a": 3.152, "c": 13.882}, "sites": [["Ir", "1a", 0, 0, 0], ["Pd", "1b", 0, 0, 0.5], ["Pd", "2g", 0, 0, 0.2499], ["In", "2h", 0.5, 0.5, 0.1238], ["In", "2h", 0.5, 0.5, 0.3755]], "relaxed_in": "r²SCAN", "starting_structure": "a calculated one from the Alexandria database"}, "ground_state": {"method": "r²SCAN", "program": "our DFT code", "energy_above_hull_meV_per_atom": 34, "magnetic_order": "none"}, "notes_on_the_results": {"notes": ["Within 1.5 eV of the Fermi level the density of states, per eV and atom and averaged over about 0.1 eV, is highest (0.54) at the lower end of that range. Within 1.5 eV of the Fermi level it is lowest (0.23) at the upper end of that range."]}, "run_times": {"this_property": ["Our DFT code, r²SCAN single point with density of states (8 atoms, 363 k-points, 2,205-point k-mesh for the density of states): 16 s on 16 vCPUs (AMD EPYC)."]}}